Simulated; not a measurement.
{"formula": "Rb3K2TlF6", "space_group": "C2/m", "property": "band gap", "method": {"name": "HSE06, without phonons or spin–orbit coupling, but for the values that name the coupling", "program": "dft", "known_error": "In our tests on ten halides of Tl or Pb, HSE06 without spin–orbit coupling missed the measured gap by 0.3 eV on average, either way."}, "notes": ["The change that spin–orbit coupling makes to the gap is from HSE06 made self-consistent with it.", "In our tests on five halides of Tl or Pb, HSE06's gap with the coupling was 0.4 to 1.0 eV narrower than the measured one.", "Coordinates of k are in the reciprocal axes of the conventional cell."], "structure": {"cell": {"a": 17.004, "b": 3.9, "c": 7.824, "beta": 103.3}, "sites": [["Rb", "2a", 0, 0, 0], ["Rb", "4i", 0.3344, 0, 0.6675], ["K", "4i", 0.3323, 0, 0.1647], ["Tl", "2c", 0, 0, 0.5], ["F", "4i", 0.1672, 0, 0.5942], ["F", "4i", 0.17, 0, 0.0758], ["F", "4i", 0.4953, 0, 0.2473]], "relaxed_in": "r²SCAN", "starting_structure": "a calculated one from the Alexandria database"}, "values": {"band_gap_eV": 5.45, "gap_type": "direct", "valence_top_at": "zone-boundary point k = (0.5, 0.5, −0.5)", "conduction_bottom_at": "zone-boundary point k = (0.5, 0.5, −0.5)", "least_direct_gap_eV": 5.45, "band_gap_with_spin_orbit_eV": 5.16, "least_direct_gap_with_spin_orbit_eV": 5.16}, "ground_state": {"method": "r²SCAN", "program": "dft", "energy_above_hull_meV_per_atom": 13, "band_gap_eV": 4.69, "band_gap_with_spin_orbit_eV": 4.39, "magnetic_order": "none"}, "run_times": {"this_property": ["HSE06 single point with band energies, 2 runs (12 atoms): 3 s (15 k-points, bands at 1 k-point) and 14 s (30 k-points, bands at 6 k-points) on 16 vCPUs.", "HSE06+SOC single point with band energies (12 atoms, 15 k-points, bands at 1 k-point): 20 s on 16 vCPUs (AMD EPYC).", "Together these used 9.9 vCPU-minutes."]}}